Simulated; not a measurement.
{"step": "CF3CO* → CF2CO* + F*", "face": "Rh(100)", "about": "Part of a network of reactions for the thermal atomic layer deposition of Rh on itself. The slab was cut from the crystal at rev-vdW-DF2's lattice (a = 3.811 Å), and is 7.6 Å thick, with its lowest 60% of atoms held. In rev-vdW-DF2 its surface energy is 14% above that of the lowest face that was tried, (111). In rev-vdW-DF2's tests of this slab with Cl, CO and an adatom, a finer k-mesh than the energies' moved an energy of adsorption by up to 0.01 eV (0.6%), a wider cell (where the site was the same) by 0.007 eV (0.4%), and more held layers by 0.02 eV (1.1%), where the percentages are of those energies' mean size.", "method": "Plane-wave PAW DFT in our DFT code. rev-vdW-DF2 made the structures and vibrations, from starts that learned potentials proposed, and r²SCAN+rVV10, optB88-vdW and RPBE are single points on those structures. optB88-vdW is close kin to rev-vdW-DF2, so their agreement shows little, and RPBE has no dispersion, so it binds large fragments too weakly. A star marks what is adsorbed. Each fragment is alone in its cell on a clean face, where a film that grows is crowded and rough. Energies are electronic, with no zero-point energy unless they say so. The slab is Rh80, with its lowest 48 atoms held, in a cell of 1.16 nm² by 25 Å, with a dipole correction. Its k-mesh is 2×2 shifted for structures and 3×3 for energies, which are extrapolated from a Gaussian smearing of 0.2 eV. Each energy had a search for lower electronic states. rev-vdW-DF2's also tested for a magnet, and the other methods have spin only where it found one. Wavenumbers are with the slab held still, so by the reduced mass the stretch of a bond to one of its atoms is too low, by up to about half where that atom is much the lighter. Reactants and products are each at their lowest found, and apart, from runs that aren't among those timed here. Atoms count as bonded within 1.22 times the sum of their covalent radii plus 0.1 Å, and hollows of different stacking aren't told apart.", "search": "The learned potential PET-MAD began 18 scans and 40 guesses with the bonds half made, and refined the lowest, which it also tried at 24 other places. Another learned potential climbed from 32 copies of the lowest tops. DFT tried 4 of the lowest paths, and a lower one may exist. Moves between sites and conformers are taken to be faster than the step. One calculator jumped between all these structures, which is the likely cause of any warning on its trajectory's energy.", "known_errors": ["Against 15 barriers of small molecules on Ru, Rh, Ir and NiAl, derived from measurements (three are those of functionals that match molecular beams, one of them RPBE), the mean absolute error was 0.41 eV (46% of the mean size) in rev-vdW-DF2, 0.50 (55%) in r²SCAN+rVV10, 0.35 (39%) in optB88-vdW and 0.16 (18%) in RPBE. On average rev-vdW-DF2 put the 7 from the gas 0.56 eV (77%) too low, the 5 splittings on the surface 0.29 eV (31%) too low and the 3 recombinations 0.28 eV (22%) too high. In rev-vdW-DF2, 29 differences between them of over 0.2 eV (0.87 on average) were 58% off, and 86% had the right sign. So rev-vdW-DF2 missed our pass mark (0.2 eV and 25%, with differences under 50% off and 85% right in sign). RPBE met it. Trends between faces are barely tested. No measured case had a halogen, a precursor or a large ligand, or was on Mo or a silicide.", "A random 162 steps were searched again on PET-MAD alone, about three times as hard and from another seed. In rev-vdW-DF2 its top was over 0.1 eV lower (about 14% of a typical barrier) in 24, and that much higher in 11. Only 10 of the lower ones were converged saddles that lead to the products, and those were at most 0.5 eV lower.", "As a test of the program alone, VASP made r²SCAN+rVV10 single points on the same structures for 1099 steps of smaller fragments without spin. Its barriers differed from our DFT code's by a mean 0.004 eV (0.6% of their mean size), and by at most 0.03."], "outcome": "The top is a saddle that was converged on DFT's forces, with a negative curvature along its mode. DFT relaxations from its two sides gave the structures before and after it. Those could stop at 0.05 eV/Å, so either may be a shelf and no true minimum.", "top_above_the_reactants_eV": {"rev-vdW-DF2": 1.12, "r²SCAN+rVV10": 1.15, "optB88-vdW": 1.08, "RPBE": 1.28, "range": "0.20 eV, 17% of their mean size (0.07 eV without RPBE)"}, "reaction_energy_eV": {"rev-vdW-DF2": -0.02, "r²SCAN+rVV10": -0.13, "optB88-vdW": -0.05, "RPBE": 0.16, "range": "0.29 eV, of values near zero (0.11 eV without RPBE)", "signs": "differ, but only by RPBE's"}, "rates": {"about": "By transition-state theory, at kT/h over the highest in free energy of the top and the two sides, with no tunnelling, diffusion or count of equivalent paths. Where two fragments meet, a constant is per site, and is to be multiplied by both coverages. The adsorbate's atoms vibrate harmonically on a rigid slab, with imaginary modes and those under 50 cm⁻¹ raised to that, which understates the entropy of what is loosely bound.", "°C": [200, 300, 400], "forward": {"rev-vdW-DF2_zero_point_change_to_the_top_eV": -0.05, "rev-vdW-DF2_prefactor_over_the_top_at_300_°C_per_s": "5.2e+12", "log10_rate_constant_per_s": {"rev-vdW-DF2": [1.3, 3.3, 4.8], "r²SCAN+rVV10": [0.9, 3.0, 4.5], "optB88-vdW": [1.7, 3.6, 5.0], "RPBE": [-0.4, 2.0, 3.6], "range": [2.1, 1.6, 1.4], "range_without_RPBE": [0.8, 0.6, 0.5]}}, "backward": {"rev-vdW-DF2_zero_point_change_to_the_top_eV": 0.0, "rev-vdW-DF2_prefactor_over_the_top_at_300_°C_per_s": "6.5e+12", "log10_rate_constant_per_s": {"rev-vdW-DF2": [0.6, 2.8, 4.3], "r²SCAN+rVV10": [-0.9, 1.5, 3.2], "optB88-vdW": [0.7, 2.8, 4.3], "RPBE": [0.9, 3.0, 4.5], "range": [1.8, 1.5, 1.3], "range_without_RPBE": [1.6, 1.3, 1.1]}}}, "in_rev-vdW-DF2": {"apart": {"CF3CO*": "O to 2 Rh; C to 2 Rh", "F*": "F to 2 Rh", "CF2CO*": "O to 2 Rh; C to 2 Rh; C to 1 Rh"}, "along_the_path": {"before": {"eV_against_the_top_on_the_structures_mesh": -1.1, "parting_C3–F6_Å": 1.35, "bonded": "O to 2 Rh; C to 2 Rh"}, "top": {"eV_against_the_top_on_the_structures_mesh": 0.0, "parting_C3–F6_Å": 1.99, "bonded": "O to 2 Rh; C to 2 Rh; F to 1 Rh"}, "after": {"eV_against_the_top_on_the_structures_mesh": -0.47, "parting_C3–F6_Å": 2.9, "bonded": "O to 2 Rh; C to 2 Rh; F to 2 Rh"}}, "at_the_top": {"bonds_to_the_slab_Å": {"O1–Rh(s)": [2.12, 2.13], "C2–Rh(s)": [2.05, 2.08], "F6–Rh(s)": [2.17]}, "own_bonds_Å": {"O1–C2": 1.37, "C2–C3": 1.44, "C3–F4": 1.3, "C3–F5": 1.3}, "bader_charge_e": -0.94, "bader_charges_e": {"O1": -0.95, "C2": 0.41, "C3": 1.44, "F4": -0.61, "F5": -0.63, "F6": -0.6}, "work_function_eV": {"clean": 5.37, "with_it": 5.36}, "d_band_centre_of_the_bonded_atoms_when_clean_eV": -1.69, "largest_move_of_a_slab_atom_Å": 0.11, "wavenumbers_cm-1": "321i 62 77 93 180 220 259 288 315 404 426 514 590 642 902 1037 1286 1309", "structure_Å": "O1 0.00 0.00 1.54; C2 -0.04 -1.37 1.46; C3 0.43 -2.01 2.65; F4 0.71 -1.34 3.74; F5 0.16 -3.26 2.92; F6 2.30 -2.34 2.05; Rh(s) -1.39 0.59 0.06; Rh(s) 1.41 0.60 0.06; Rh(s) -1.37 -2.13 0.09; Rh(s) 1.35 -2.13 0.11"}}, "run_times": ["a search for a fragment's poses with the learned potential PET-MAD (86 atoms): 682 s on 16 vCPUs (AMD EPYC).", "a search for a step's saddles with the learned potential PET-MAD (86 atoms): 1,100 s on 16 vCPUs (AMD EPYC).", "rev-vdW-DF2 search for a saddle and its ends in our DFT code, with the learned potential PET-MAD choosing the steps, 2 runs (86 atoms): 564 to 996 s each on 16 vCPUs (AMD EPYC).", "rev-vdW-DF2 relaxation of a slab in our DFT code (80 atoms): 67 s on 16 vCPUs (Intel Xeon).", "rev-vdW-DF2 single point on a slab in our DFT code, with a search for lower electronic states, 3 runs (80 to 86 atoms): 36 to 509 s each on 16 vCPUs (AMD EPYC).", "r²SCAN+rVV10 single point on a slab in our DFT code, with a search for lower electronic states, 2 runs (80 to 86 atoms): 157 to 430 s each on 16 vCPUs (AMD EPYC, Intel Xeon).", "optB88-vdW single point on a slab in our DFT code, with a search for lower electronic states, 2 runs (80 to 86 atoms): 80 to 129 s each on 16 vCPUs (AMD EPYC, Intel Xeon).", "RPBE single point on a slab in our DFT code, with a search for lower electronic states, 2 runs (80 to 86 atoms): 107 to 153 s each on 16 vCPUs (Intel Xeon).", "searches for saddles and their ends with a learned potential, and not DFT (86 atoms): 13 s on one shared H100.", "rev-vdW-DF2 force constants of an adsorbate by finite differences in our DFT code (86 atoms): 805 s on 16 vCPUs (AMD EPYC)."]}